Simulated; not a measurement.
{"formula": "MgBeSn2As4", "space_group": "I-4", "property": "Bader charges", "method": {"name": "r²SCAN+rVV10, with Bader's analysis of the density", "program": "our DFT code", "known_error": "In our tests on over 100 crystals, our DFT code's and VASP's mean charges of an element differed by 0.01 e in the median, and by about 0.3 e at most, in perchlorates, where our DFT code's match a calculation with all the electrons."}, "notes": ["A Bader charge is not an oxidation state: in a salt it's usually smaller, and in an alloy it also counts how the atoms share the space.", "Our own script averages the atoms' charges, and gives any maximum of the density on a bond between two like atoms of a non-metal or metalloid to those atoms.", "The values leave out spin–orbit coupling.", "The remaining notes are on the crystal's structure and ground state.", "With spin–orbit coupling a gap in r²SCAN+rVV10 is usually too narrow, so it needn't be nearer the real one than the gap without."], "caution": "The crystal's structure or ground state is in some doubt; see the notes after the results.", "structure": {"cell": {"a": 5.788, "c": 11.727}, "sites": [["Mg", "2a", 0, 0, 0], ["Be", "2c", 0, 0.5, 0.25], ["Sn", "2b", 0, 0, 0.5], ["Sn", "2d", 0, 0.5, 0.75], ["As", "8g", 0.2216, 0.2729, 0.1341]], "relaxed_in": "r²SCAN+rVV10", "starting_structure": "a calculated one from the Open Quantum Materials Database"}, "values": {"mean_charges_e": {"Mg": 1.59, "Be": 1.57, "Sn": 0.82, "As": -1.2}, "mean_basin_volumes_Å3": {"Mg": 6.9, "Be": 2.8, "Sn": 24.6, "As": 34.4}}, "ground_state": {"method": "r²SCAN+rVV10", "program": "our DFT code", "energy_above_hull_meV_per_atom": 23, "magnetic_order": "none"}, "notes_on_the_results": {"notes": ["The remaining notes are on the crystal's structure and ground state.", "At its size, the gap in r²SCAN+rVV10 is typically 20 to 40% too narrow, by our tests, and can be under half the real one."]}, "run_times": {"this_property": ["Our DFT code, r²SCAN+rVV10 single point with Bader charges (8 atoms, 200 k-points): 32 s on 4 vCPUs (Intel Xeon)."]}}